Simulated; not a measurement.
{"formula": "ZrPdAu2", "space_group": "Pmmn", "property": "Mössbauer parameters", "of": {"nucleus": "197Au"}, "method": {"name": "r²SCAN", "program": "dft", "known_error": "Those of linear gold(I) were 11 to 38% too small, and those of square-planar gold(III) up to 1.9 mm/s off, most of all where the measured one is near zero."}, "notes": ["Spin–orbit coupling is left out, which can move the gradients at and beside Au. In our tests it moved some heavy elements' by next to nothing, and Bi's in Bi₂Se₃ by over half.", "Where the asymmetry is near 1, the signs and Vzz's axis say little.", "The line was fitted to shifts from −1.47 to +2.45 mm/s, so one outside that range may be further off."], "values": {"sites": {"Au": {"isomer_shift_mm_per_s": null, "quadrupole_splitting_mm_per_s": 0.45, "Vzz_1e21_V_per_m2": 3.71, "asymmetry": 0.98}}}, "structure": {"origin_choice": 2, "cell": {"a": 4.838, "b": 5.743, "c": 5.036}, "sites": [["Zr", "2a", 0.25, 0.25, 0.1484], ["Pd", "2b", 0.25, 0.75, 0.1525], ["Au", "4e", 0.25, 0.5037, 0.6592]], "relaxed_in": "r²SCAN", "starting_structure": "a calculated one from the Open Quantum Materials Database"}, "ground_state": {"method": "r²SCAN", "program": "dft", "energy_above_hull_meV_per_atom": 0, "magnetic_order": "none"}, "notes_on_the_results": {"notes": ["The parameters are for atoms at rest. Velocities are for the γ ray of 77.3 keV. The splitting has the sign of eQVzz, for the ground level's tabulated quadrupole moment Q of +547 mb (Stone, IAEA, INDC(NDS)-0833, 2021).", "At Au the isomer shift comes out as +3.42 mm/s.", "At Au the asymmetry is so near 1 that the quadrupole splitting and Vzz have no sign.", "By Löwdin's projections in the DFT code, Au's d orbitals hold 9.60 electrons, and dxy + dx²−y² − (dxz + dyz)/2 − dz² is −0.01, with z along the axis of Vzz. These counts move charge from anions to cations, so they compare only between sites with like neighbours, and to about 0.03 electron. A positive imbalance makes Vzz more positive, but uneven p orbitals, which aren't counted, often outweigh it.", "The isomer shift is against a source in Pt, from the density at the nucleus by a straight line that is fitted to the measured shifts of 12 sites. It misses those by nearly a fifth of their range, so the shift isn't given as a value."]}, "run_times": {"this_property": ["r²SCAN single point with electric field gradients (8 atoms, 2,860 k-points): 60 s on 4 vCPUs (Intel Xeon).", "r²SCAN single point with electric field gradients on a coarser k-mesh as a check (8 atoms, 1,296 k-points): 90 s on 4 vCPUs (Intel Xeon).", "r²SCAN single point (8 atoms, 588 k-points): 31 s on 4 vCPUs (AMD EPYC).", "Together these used 12 vCPU-minutes."]}}